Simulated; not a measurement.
{"step": "CCHCHCHCC* → CHCHCHC* + C2*", "face": "Al₃Ti(110)", "about": "Part of a network of reactions for the thermal atomic layer deposition of Al3Ti on itself. The slab was cut from the crystal at rev-vdW-DF2's lattice (a = 3.833, c = 8.610 Å), and is 8.1 Å thick, with its lowest 57% of atoms held and Al outermost. In rev-vdW-DF2 it had the lowest surface energy of 23 endings of 9 low-index faces that aren't polar, each in its smallest cell, at chemical potentials midway between those of the film's equilibria with its two neighbouring solids. In rev-vdW-DF2's tests of this slab with Cl, CO and an adatom, a finer k-mesh than the energies' moved an energy of adsorption by up to 0.03 eV (1.9%), a wider cell (where the site was the same) by 0.007 eV (0.5%), and more held layers by 0.07 eV (4.5%), where the percentages are of those energies' mean size.", "method": "Plane-wave PAW DFT in our DFT code. rev-vdW-DF2 made the structures and vibrations, from starts that learned potentials proposed, and r²SCAN+rVV10, optB88-vdW and RPBE are single points on those structures. optB88-vdW is close kin to rev-vdW-DF2, so their agreement shows little, and RPBE has no dispersion, so it binds large fragments too weakly. A star marks what is adsorbed. Each fragment is alone in its cell on a clean face, where a film that grows is crowded and rough. Energies are electronic, with no zero-point energy unless they say so. The slab is Al66Ti18, with its lowest 48 atoms held, in a cell of 1.40 nm² by 25 Å, with a dipole correction. Its k-mesh is 2×2 shifted for structures and 3×3 shifted for energies, which are extrapolated from a Gaussian smearing of 0.2 eV. Each energy had a search for lower electronic states. rev-vdW-DF2's also tested for a magnet, and the other methods have spin only where it found one. Wavenumbers are with the slab held still, so by the reduced mass the stretch of a bond to one of its atoms is too low, by up to about half where that atom is much the lighter. Reactants and products are each at their lowest found, and apart, from runs that aren't among those timed here. Atoms count as bonded within 1.22 times the sum of their covalent radii plus 0.1 Å, and hollows of different stacking aren't told apart.", "search": "The learned potential PET-MAD began 18 scans and 40 guesses with the bonds half made, and refined the lowest, which it also tried at 24 other places. Another learned potential climbed from 32 copies of the lowest tops. DFT tried 3 of the lowest paths, and a lower one may exist. Moves between sites and conformers are taken to be faster than the step. One calculator jumped between all these structures, which is the likely cause of any warning on its trajectory's energy.", "known_errors": ["Against 15 barriers of small molecules on Ru, Rh, Ir and NiAl, derived from measurements (three are those of functionals that match molecular beams, one of them RPBE), the mean absolute error was 0.41 eV (46% of the mean size) in rev-vdW-DF2, 0.50 (55%) in r²SCAN+rVV10, 0.35 (39%) in optB88-vdW and 0.16 (18%) in RPBE. On average rev-vdW-DF2 put the 7 from the gas 0.56 eV (77%) too low, the 5 splittings on the surface 0.29 eV (31%) too low and the 3 recombinations 0.28 eV (22%) too high. In rev-vdW-DF2, 29 differences between them of over 0.2 eV (0.87 on average) were 58% off, and 86% had the right sign. So rev-vdW-DF2 missed our pass mark (0.2 eV and 25%, with differences under 50% off and 85% right in sign). RPBE met it. Trends between faces are barely tested. No measured case had a halogen, a precursor or a large ligand, or was on Mo or a silicide.", "A random 162 steps were searched again on PET-MAD alone, about three times as hard and from another seed. In rev-vdW-DF2 its top was over 0.1 eV lower (about 14% of a typical barrier) in 24, and that much higher in 11. Only 10 of the lower ones were converged saddles that lead to the products, and those were at most 0.5 eV lower.", "As a test of the program alone, VASP made r²SCAN+rVV10 single points on the same structures for 1099 steps of smaller fragments without spin. Its barriers differed from our DFT code's by a mean 0.004 eV (0.6% of their mean size), and by at most 0.03."], "outcome": "The top is a saddle that was converged on DFT's forces, with a negative curvature along its mode. DFT relaxations from its two sides gave the structures before and after it. Those could stop at 0.05 eV/Å, so either may be a shelf and no true minimum.", "top_above_the_reactants_eV": {"rev-vdW-DF2": 1.01, "r²SCAN+rVV10": 1.03, "optB88-vdW": 0.95, "RPBE": 0.99, "range": "0.08 eV, 8% of their mean size (0.08 eV without RPBE)"}, "reaction_energy_eV": {"rev-vdW-DF2": -0.04, "r²SCAN+rVV10": -0.06, "optB88-vdW": -0.13, "RPBE": -0.18, "range": "0.14 eV, 137% of their mean size (0.09 eV without RPBE)", "signs": "agree"}, "rates": {"about": "By transition-state theory, at kT/h over the highest in free energy of the top and the two sides, with no tunnelling, diffusion or count of equivalent paths. Where two fragments meet, a constant is per site, and is to be multiplied by both coverages. The adsorbate's atoms vibrate harmonically on a rigid slab, with imaginary modes and those under 50 cm⁻¹ raised to that, which understates the entropy of what is loosely bound.", "°C": [200, 300, 400], "forward": {"rev-vdW-DF2_zero_point_change_to_the_top_eV": -0.07, "rev-vdW-DF2_prefactor_over_the_top_at_300_°C_per_s": "1.4e+13", "log10_rate_constant_per_s": {"rev-vdW-DF2": [3.0, 4.8, 6.1], "r²SCAN+rVV10": [2.8, 4.6, 6.0], "optB88-vdW": [3.6, 5.3, 6.6], "RPBE": [3.3, 5.1, 6.3], "range": [0.8, 0.7, 0.6], "range_without_RPBE": [0.8, 0.7, 0.6]}}, "backward": {"rev-vdW-DF2_zero_point_change_to_the_top_eV": -0.02, "rev-vdW-DF2_prefactor_over_the_top_at_300_°C_per_s": "1.0e+13", "log10_rate_constant_per_s": {"rev-vdW-DF2": [2.0, 3.9, 5.3], "r²SCAN+rVV10": [1.5, 3.5, 5.0], "optB88-vdW": [1.6, 3.6, 5.1], "RPBE": [0.8, 2.9, 4.5], "range": [1.2, 1.0, 0.8], "range_without_RPBE": [0.5, 0.4, 0.3]}}}, "in_rev-vdW-DF2": {"apart": {"CCHCHCHCC*": "C to 2 Al and 1 Ti (×2); C to 1 Al; C to 3 Al and 1 Ti", "CHCHCHC*": "C to 2 Al and 1 Ti; C to 2 Al", "C2*": "C to 2 Al and 1 Ti (×2)"}, "along_the_path": {"before": {"eV_against_the_top_on_the_structures_mesh": -0.99, "parting_C2–C3_Å": 1.49, "bonded": "C to 2 Al and 1 Ti (×2); C to 1 Al; C to 3 Al and 1 Ti"}, "top": {"eV_against_the_top_on_the_structures_mesh": 0.0, "parting_C2–C3_Å": 2.38, "bonded": "C to 2 Al and 1 Ti (×2); C to 1 Al; C to 3 Al and 1 Ti"}, "after": {"eV_against_the_top_on_the_structures_mesh": -0.07, "parting_C2–C3_Å": 2.99, "bonded": "C to 2 Al and 1 Ti; C to 1 Al and 1 Ti; C to 1 Al; C to 3 Al and 1 Ti"}}, "at_the_top": {"bonds_to_the_slab_Å": {"C1–Al(s)": [1.99, 2.03], "C1–Ti(s)": [2.21], "C2–Al(s)": [1.99, 2.54], "C2–Ti(s)": [2.21], "C3–Al(s)": [1.97], "C9–Al(s)": [2.04, 2.16, 2.21], "C9–Ti(s)": [2.13]}, "own_bonds_Å": {"C1–C2": 1.36, "C3–H4": 1.1, "C3–C5": 1.39, "C5–H6": 1.1, "C5–C7": 1.42, "C7–H8": 1.11, "C7–C9": 1.44}, "bader_charge_e": -5.06, "bader_charges_e": {"C1": -1.48, "C2": -1.05, "C3": -0.65, "H4": 0.02, "C5": -0.02, "H6": 0.01, "C7": -0.13, "H8": 0.0, "C9": -1.78}, "work_function_eV": {"clean": 4.3, "with_it": 4.25}, "d_band_centre_of_the_bonded_atoms_when_clean_eV": 1.23, "largest_move_of_a_slab_atom_Å": 0.31, "wavenumbers_cm-1": "213i 122 162 193 309 319 356 368 392 407 448 491 501 657 726 788 918 964 1115 1205 1257 1297 1361 1426 2901 3007 3034", "structure_Å": "C1 0.00 0.00 0.68; C2 -0.26 -1.33 0.78; C3 1.55 -2.32 1.98; H4 0.89 -2.71 2.76; C5 2.46 -1.36 2.40; H6 2.43 -1.03 3.45; C7 3.49 -0.76 1.63; H8 4.21 -0.18 2.25; C9 3.88 -0.97 0.26; Ti(s) -0.01 -0.85 -1.36; Al(s) 1.41 1.29 0.12; Al(s) -1.40 1.34 0.08; Al(s) -1.32 -2.89 0.12; Al(s) 1.48 -3.06 0.16; Ti(s) 5.38 -0.88 -1.24; Al(s) 2.66 -0.94 -1.38; Al(s) 4.20 -3.08 -0.03; Al(s) 4.15 1.22 0.04"}}, "run_times": ["a search for a fragment's poses with the learned potential PET-MAD (93 atoms): 896 s on 16 vCPUs (AMD EPYC).", "a search for a step's saddles with the learned potential PET-MAD (93 atoms): 832 s on 16 vCPUs (AMD EPYC).", "rev-vdW-DF2 search for a saddle and its ends in our DFT code, with the learned potential PET-MAD choosing the steps, 2 runs (93 atoms): 275 to 322 s each on 16 vCPUs (AMD EPYC).", "rev-vdW-DF2 relaxation of a slab in our DFT code (84 atoms): 22 s on 16 vCPUs (AMD EPYC).", "rev-vdW-DF2 single point on a slab in our DFT code, with a search for lower electronic states, 3 runs (84 to 93 atoms): 16 to 380 s each on 16 vCPUs (AMD EPYC).", "r²SCAN+rVV10 single point on a slab in our DFT code, with a search for lower electronic states, 2 runs (84 to 93 atoms): 87 to 101 s each on 16 vCPUs (AMD EPYC).", "optB88-vdW single point on a slab in our DFT code, with a search for lower electronic states, 2 runs (84 to 93 atoms): 23 to 52 s each on 16 vCPUs (AMD EPYC).", "RPBE single point on a slab in our DFT code, with a search for lower electronic states, 2 runs (84 to 93 atoms): 21 to 51 s each on 16 vCPUs (AMD EPYC, Intel Xeon).", "searches for saddles and their ends with a learned potential, and not DFT (93 atoms): 9 s on one shared H100.", "rev-vdW-DF2 force constants of an adsorbate by finite differences in our DFT code, 2 runs (93 atoms): 670 to 799 s each on 16 vCPUs (Intel Xeon)."]}